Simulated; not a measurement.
{"formula": "RhGa6", "space_group": "C2/c", "property": "plasma frequency and Fermi velocity", "method": {"name": "r²SCAN", "program": "The DFT code and BoltzTraP2 26.3.1", "known_error": "In our tests on 28 metals, its plasma frequencies missed the measured ones by 13% in the median and were mostly too high, most of all in the magnets Fe and FeSn, at 1.7 and 2.6 times the measured."}, "notes": ["BoltzTraP2 interpolated the bands from 1938 irreducible k-points. The sums over the Fermi surface are at 300 K, without spin–orbit coupling. The plasma frequency is Drude's, unscreened. All electrons are taken to have one mean free path λ, which isn't calculated. Correlations that make electrons heavier are left out."], "structure": {"cell": {"a": 8.133, "b": 6.364, "c": 8.958, "beta": 100.44}, "sites": [["Rh", "4e", 0, 0.0643, 0.25], ["Ga", "8f", 0.0582, 0.4053, 0.3971], ["Ga", "8f", 0.1533, 0.0791, 0.0073], ["Ga", "8f", 0.1774, 0.2765, 0.7143]], "relaxed_in": "r²SCAN", "starting_structure": "a calculated one from the Alexandria database"}, "values": {"plasma_frequency_eV": 4.93, "rms_fermi_velocity_1e5_m_per_s": 6.79, "resistivity_times_mean_free_path_1e-16_ohm_m2": 15.1, "lowest_plasma_frequency_eV": 4.23, "highest_plasma_frequency_eV": 5.41, "resistivity_times_mean_free_path_along_best_axis_1e-16_ohm_m2": 13.0, "resistivity_times_mean_free_path_along_worst_axis_1e-16_ohm_m2": 19.2}, "ground_state": {"method": "r²SCAN", "program": "dft", "energy_above_hull_meV_per_atom": 82, "magnetic_order": "none"}, "notes_on_the_results": {"notes": ["The plasma frequency is 5.41 eV at 4° from [10−1], 5.07 along b and 4.23 at 2° from [101], with a root mean square of 4.93. On their own k-mesh, these sums have 0.33 states per eV and atom at the Fermi level.", "The resistivity times λ is 13.0 × 10⁻¹⁶ Ω m² along [10−1], 14.3 along b and 19.2 at 6° from [101], with a harmonic mean of 15.1."]}, "run_times": {"this_property": ["r²SCAN single point with band energies, 8 runs (14 atoms, 180 k-points): from 10 s (bands at 95 k-points) to 43 s (bands at 320 k-points) on 16 vCPUs, summing to 3.3 min.", "BoltzTraP2, band interpolation and Boltzmann transport, 4 runs (14 atoms): from 6 s (7 bands, 95 irreducible k-points) to 28 s (8 bands, 1,938 irreducible k-points) on 4 vCPUs (AMD EPYC), summing to 57 s.", "Together these used 57 vCPU-minutes."]}}